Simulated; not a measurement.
{"formula": "Ti3W2O12", "space_group": "Pbcn", "property": "band gap under pressure", "method": {"name": "r²SCAN, from cells of slightly less and more volume with the shape and atoms relaxed, at 0 K", "program": "dft", "known_error": "In our tests of r²SCAN on nine mostly stiff crystals without moments, the gap's dE/d ln V was on average 1.0 eV from the measured one and its dE/dP 7 meV per GPa, though a soft crystal's error per GPa can be many times that."}, "notes": ["The slopes leave out spin–orbit coupling, which can change them.", "The remaining notes are on the crystal's structure and ground state.", "The gap in r²SCAN is typically 20 to 30% too narrow, by our tests."], "structure": {"cell": {"a": 12.956, "b": 9.249, "c": 9.326}, "sites": [["Ti", "4c", 0, 0.025, 0.25], ["Ti", "8d", 0.1411, 0.3925, 0.615], ["W", "8d", 0.1208, 0.2481, 0.9677], ["O", "8d", 0.0219, 0.3146, 0.5668], ["O", "8d", 0.0676, 0.1383, 0.1222], ["O", "8d", 0.0915, 0.0895, 0.8415], ["O", "8d", 0.1373, 0.4132, 0.0842], ["O", "8d", 0.1628, 0.3559, 0.8034], ["O", "8d", 0.2459, 0.3146, 0.5052]], "relaxed_in": "r²SCAN", "starting_structure": "a calculated one from the Alexandria database"}, "values": {"gap_slope_with_pressure_meV_per_GPa": 40.1, "gap_slope_with_log_volume_eV": -2.3, "least_direct_gap_slope_with_log_volume_eV": -3.09, "hydrostatic_bulk_modulus_GPa": 57.5}, "ground_state": {"method": "r²SCAN", "program": "dft", "energy_above_hull_meV_per_atom": 106, "band_gap_eV": 2.74, "band_gap_with_spin_orbit_eV": 2.73, "magnetic_order": "none"}, "notes_on_the_results": {"notes": ["With 2% less and more volume (steps of 0.02 in ln V), and the shape and atoms relaxed, the pressure changes by +0.95 and −1.34 GPa, which is a bulk modulus of 57.5 GPa. Each 1% of volume changes a by 0.61%, b by 0.20% and c by 0.19%.", "The r²SCAN gap changes by +46 meV when squeezed and by −46 meV when stretched, so dE/d ln V is −2.30 eV and dE/dP is 40.1 meV per GPa.", "The least direct gap changes by +61 meV when squeezed and by −62 meV when stretched, so its dE/d ln V is −3.09 eV and its dE/dP is 53.8 meV per GPa."]}, "run_times": {"this_property": ["r²SCAN relaxation in a fixed cell, 8 runs (68 atoms, 36 k-points): from 27 s (2 steps) to 2.1 min (5 steps) on 16 vCPUs, summing to 8.2 min.", "r²SCAN single point with band energies, 3 runs (68 atoms, 8 k-points): from 24 s (bands at 21 k-points) to 34 s (bands at 20 k-points) on 16 vCPUs (AMD EPYC), summing to 84 s.", "Together these used 2.6 vCPU-hours."]}}